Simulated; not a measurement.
{"formula": "BaIn2Sn8", "space_group": "C2/m", "property": "optical response and colour of a metal", "method": {"name": "r²SCAN", "program": "dft", "known_error": "In our tests on 21 metals, its reflectance near 633 nm missed the measured one by 4 percentage points in the median, but by 19 to 28 in copper, TiN and AuAl₂, and in an earlier test by 38 in VN."}, "notes": ["The spectrum is that of independent particles, without local fields or spin–orbit coupling. The free electrons' damping isn't calculated, but taken as 0.1 eV. The transitions between bands are smeared by 0.1 eV, and their lifetimes, which would smooth peaks and dips, are left out.", "A reflectance is a flat surface's at normal incidence, and the colour is that of its mirror reflection in daylight. They and ε are means over polarisations. The film is free-standing and has that mean ε, and the sunlight is AM1.5G. The sphere is far smaller than the wavelength, and a value for a range is a mean over photon energy.", "The lowest plasmon is taken as the first energy at which ε₁ rises through zero with an ε₂ under 2, or under 5 if that zero is sharp. The strongest peak of energy loss can lie far higher. Over 8 eV ε₁ often grazes zero, so the plasmon can be many eV wide, and another zero could have counted. Its energy hasn't been tested against measurement.", "The remaining notes are on the crystal's structure and ground state.", "r²SCAN puts grey tin, the reference for Sn, about 0.1 eV per atom too far below white tin, the metal (against the real difference in Mehl et al., arXiv:2010.07168). So a metal's formation energy can be about 0.1 eV too high for each Sn atom, as our fit to measured intermetallics also finds, with a wide scatter. That changes its energy above the hull only where elemental Sn is a competing phase."], "caution": "The crystal's structure or ground state is in some doubt; see the notes after the results.", "values": {"unscreened_plasma_energy_of_free_electrons_eV": 4.78, "least_unscreened_plasma_energy_over_polarisations_eV": 3.19, "polarisation_of_plasmon_and_onset": "in the direction in which the crystal conducts best", "lowest_plasmon_eV": 11.78, "interband_onset_eV": null, "reflectance_percent": {"450 nm": 71, "550 nm": 72, "633 nm": 72, "650 nm": 72}, "permittivity_at_633_nm": {"ε1": -17, "ε2": 29}, "interband_ε2": {"0.5 eV": 100, "0.75 eV": 74, "1 eV": 64, "1.25 eV": 55, "1.5 eV": 42, "2 eV": 28, "3 eV": 14, "5 eV": 3.0}, "plasmonic_quality_−ε1/ε2_at_633_nm": 0.58, "colour_CIELAB": {"L*": 88, "a*": -1, "b*": 0, "C*": 1}, "sunlight_absorbed_by_an_opaque_piece_percent": 27, "daylight_through_a_10_nm_film_percent": 14, "width_of_hyperbolic_range_eV": 0.0, "absorption_of_a_small_sphere_in_water_um2_per_um3": {"400 to 700 nm": 9.3, "700 to 1350 nm": 2.5}, "mean_interband_ε2_from_800_to_2500_nm": 65}, "structure": {"cell": {"a": 8.247, "b": 7.07, "c": 11.622, "beta": 98.29}, "sites": [["Ba", "2a", 0, 0, 0], ["In", "4i", 0.3726, 0, 0.5812], ["Sn", "4i", 0.0892, 0, 0.3753], ["Sn", "4i", 0.4466, 0, 0.8741], ["Sn", "8j", 0.1796, 0.2591, 0.7525]], "relaxed_in": "r²SCAN", "starting_structure": "a calculated one from the Alexandria database"}, "ground_state": {"method": "r²SCAN", "program": "dft", "energy_above_hull_meV_per_atom": 142, "magnetic_order": "none"}, "notes_on_the_results": {"notes": ["The free electrons' plasma energy is 4.78 eV (6.0 along a, 4.8 along b and 3.2 perpendicular to the ab plane). The plasmon is given for light polarised in the direction in which the crystal conducts best. With the transitions between bands, the lowest plasmon lies at 11.78 eV, where that polarisation's ε₁ rises through zero and ε₂, with the free electrons' part, is 0.21.", "For light polarised in the direction in which the crystal conducts best, the ε₂ of the transitions between bands is already over 1 at 0.3 eV, the lowest energy that is looked at, so no onset is given. A clear window, in which it stays under 1 just above the plasmon, is looked for only where the plasmon lies under 5 eV.", "At 633 nm, by axis, ε is −26 + 26i perpendicular to the bc plane, −21 + 29i along b and −4.2 + 32i along c. Depending on the polarisation, the reflectance runs from 64 to 78%, a contrast of 14 points.", "The absorption of a small sphere of it in water has no strong, clear peak between 0.5 and 5 eV, but rises to 95 μm² per μm³ by 5 eV. The sphere's plasmon needs ε₁ near −3.5 and a small ε₂.", "From 0.53 eV to 1.40 eV, ε₁ is negative for one polarisation and positive for another. But to count as hyperbolic it has to be larger in size than ε₂ in both, and no such range is 0.05 eV wide. Within that stretch it comes nearest at 1.00 eV, where ε is −52 + 79i at 4° from a and 16 + 48i nearly perpendicular to the ab plane.", "The remaining notes are on the crystal's structure and ground state.", "The crystal's relaxation moved far from the starting structure."]}, "run_times": {"this_property": ["r²SCAN single point with independent-particle optics (11 atoms, 192 k-points, 172 bands, k·p interpolation between the k-points): 69 s on 16 vCPUs (AMD EPYC)."]}}